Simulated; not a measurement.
{"formula": "C12H8N2O9P2VZn2", "space_group": "P-1", "property": "orbital make-up of the electronic states", "method": {"name": "r²SCAN+rVV10, with Löwdin's projections of the states", "program": "our DFT code", "known_error": "In our tests on 61 crystals, our DFT code and VASP agreed within 0.05 eV on a centre and 1 point on a share nine times in ten, but another choice of orbitals often changes a share by 10 to 60% of itself, and typically moves a centre by 0.1 eV, or by 0.3 for an early metal's d and 0.7 for a metal's p."}, "notes": ["Our DFT code projects the states on free atoms' orbitals, made orthogonal by Löwdin's method, and our own script averages over energy, so counts and shares are approximate.", "A shell's centre is the mean energy of the middle 80% of its filled states, over all its element's atoms, and its marks are the means around their 10% and 90% points. Its count includes its share of the bonds, so a formally empty shell has one too.", "What a shell has below the lowest energy that is counted, as in the 2s bands of N, O and F, is left out, so its count can be short.", "In our tests against measurement (in arXiv:1505.05245 and arXiv:2007.11150), r²SCAN put the d states of Zn and Cd 1.6 to 3.2 eV too high.", "Energies are from the valence-band top, and states are counted down to −12 eV, or −17 for Zn 3d. A shell may have gaps between its marks, so its centre is a mean and needn't be a level. Weight in a distant band can pull a mark far out, and the centre too.", "The shares of the highest filled and the lowest empty state are means over any states that are degenerate with them. Those within 0.3 eV can differ, since a flatter band nearby can outweigh that state.", "The rest of the states lies in shells that aren't named, such as most elements' outer s, or in no orbital, as between the atoms. Most metals' empty p shells aren't projected on, so their neighbours' counts and shares take in part of that weight.", "The remaining notes are on the crystal's structure and ground state.", "Without a U, the gap in r²SCAN+rVV10 of a compound with moments on an open d shell can be several times too narrow.", "r²SCAN+rVV10 can choose the wrong magnetic order, or give one to a crystal that really has none."], "caution": "The crystal's structure or ground state is in some doubt; see the notes after the results.", "values": {"filled_shells": {"N 2p": {"electrons_per_atom": 3.3, "centre_eV": -5.48, "lower_mark_eV": -9.1, "upper_mark_eV": -2.2}, "H 1s": {"electrons_per_atom": 0.6, "centre_eV": -6.78, "lower_mark_eV": -9.9, "upper_mark_eV": -4.4}, "Zn 3d": {"electrons_per_atom": 9.9, "centre_eV": -5.9, "lower_mark_eV": -7.4, "upper_mark_eV": -3.9}, "V 3d": {"electrons_per_atom": 3.1, "centre_eV": -3.57, "lower_mark_eV": -6.9, "upper_mark_eV": 0.0}, "C 2p": {"electrons_per_atom": 2.6, "centre_eV": -5.89, "lower_mark_eV": -9.5, "upper_mark_eV": -2.4}, "P 3p": {"electrons_per_atom": 1.0, "centre_eV": -7.12, "lower_mark_eV": -8.3, "upper_mark_eV": -4.3}, "O 2p": {"electrons_per_atom": 5.0, "centre_eV": -4.84, "lower_mark_eV": -8.4, "upper_mark_eV": -2.5}}, "shares_within_0.3_eV_of_the_valence_band_top_percent": {"V 3d": 78, "O 2p": 18, "P 3p": 1, "the rest": 2}, "shares_within_0.3_eV_of_the_conduction_band_bottom_percent": {"C 2p": 70, "N 2p": 25, "the rest": 4}, "shares_of_the_highest_filled_state_percent": {"V 3d": 78, "O 2p": 19, "the rest": 2}, "shares_of_the_lowest_empty_state_percent": {"C 2p": 65, "N 2p": 29, "the rest": 4}, "other_spins_edge_below_the_valence_band_top_eV": 1.44, "other_spins_edge_above_the_conduction_band_bottom_eV": 0.0, "top_and_bottom_have_opposite_spins": true}, "structure": {"cell": {"a": 7.882, "b": 9.039, "c": 11.683, "alpha": 82.07, "beta": 72.02, "gamma": 75.22}, "sites": [["N", "2i", 0.0786, 0.2731, 0.3408], ["N", "2i", 0.1328, 0.4566, 0.7087], ["H", "2i", 0.0295, 0.099, 0.6682], ["H", "2i", 0.1928, 0.2775, 0.8293], ["H", "2i", 0.2392, 0.6808, 0.2598], ["H", "2i", 0.2801, 0.9783, 0.4966], ["H", "2i", 0.2994, 0.0935, 0.2869], ["H", "2i", 0.4424, 0.4395, 0.3067], ["H", "2i", 0.4573, 0.1321, 0.6789], ["H", "2i", 0.4706, 0.7644, 0.5386], ["Zn", "2i", 0.0651, 0.3809, 0.1761], ["Zn", "2i", 0.4773, 0.2469, 0.9663], ["V", "2i", 0.2221, 0.8647, 0.8462], ["C", "2i", 0.0439, 0.1487, 0.5766], ["C", "2i", 0.0542, 0.6562, 0.5663], ["C", "2i", 0.079, 0.7151, 0.4454], ["C", "2i", 0.1696, 0.5136, 0.5932], ["C", "2i", 0.1816, 0.081, 0.4812], ["C", "2i", 0.1943, 0.1455, 0.364], ["C", "2i", 0.2223, 0.6337, 0.3521], ["C", "2i", 0.232, 0.3224, 0.7363], ["C", "2i", 0.3103, 0.4362, 0.4993], ["C", "2i", 0.3338, 0.4998, 0.3782], ["C", "2i", 0.38, 0.2404, 0.6503], ["C", "2i", 0.4194, 0.2972, 0.5319], ["P", "2i", 0.2159, 0.0392, 0.0739], ["P", "2i", 0.2771, 0.5759, 0.9475], ["O", "2i", 0.0245, 0.0328, 0.1571], ["O", "2i", 0.1375, 0.6672, 0.8769], ["O", "2i", 0.1829, 0.5388, 0.0778], ["O", "2i", 0.2286, 0.0202, 0.9424], ["O", "2i", 0.2511, 0.201, 0.0771], ["O", "2i", 0.3451, 0.8861, 0.7111], ["O", "2i", 0.3576, 0.9187, 0.1212], ["O", "2i", 0.3779, 0.7096, 0.9353], ["O", "2i", 0.4052, 0.4389, 0.8816]], "relaxed_in": "r²SCAN+rVV10", "starting_structure": "a measured one from the Crystallography Open Database"}, "ground_state": {"method": "r²SCAN+rVV10", "program": "our DFT code", "energy_above_hull_meV_per_atom": 142, "magnetic_order": "ferromagnetic", "kind_of_order_is_decided_in_this_method": false}, "notes_on_the_results": {"notes": ["The remaining notes are on the crystal's structure and ground state.", "The magnetic order is undecided, since the lowest states are too close to rank with confidence."]}, "run_times": {"this_property": ["Our DFT code, r²SCAN+rVV10 single point with density of states (72 atoms, 36 k-points, 280-point k-mesh for the density of states, spin-polarised): 9.7 min on 16 vCPUs (AMD EPYC)."]}}